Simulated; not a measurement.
{"formula": "Sc2Pt4AlSi3", "space_group": "P-4m2", "property": "optical response and colour of a metal", "method": {"name": "r²SCAN", "program": "dft", "known_error": "In our tests on 21 metals, its reflectance near 633 nm missed the measured one by 4 percentage points in the median, but by 19 to 28 in copper, TiN and AuAl₂, and in an earlier test by 38 in VN."}, "notes": ["The spectrum is that of independent particles, without local fields or spin–orbit coupling. The free electrons' damping isn't calculated, but taken as 0.1 eV. The transitions between bands are smeared by 0.1 eV, and their lifetimes, which would smooth peaks and dips, are left out.", "A reflectance is a flat surface's at normal incidence, and the colour is that of its mirror reflection in daylight. They and ε are means over polarisations. The film is free-standing and has that mean ε, and the sunlight is AM1.5G. The sphere is far smaller than the wavelength, and a value for a range is a mean over photon energy.", "The lowest plasmon is taken as the first energy at which ε₁ rises through zero with an ε₂ under 2, or under 5 if that zero is sharp. The strongest peak of energy loss can lie far higher. Over 8 eV ε₁ often grazes zero, so the plasmon can be many eV wide, and another zero could have counted. Its energy hasn't been tested against measurement."], "structure": {"cell": {"a": 3.931, "c": 10.585}, "sites": [["Sc", "2g", 0, 0.5, 0.2411], ["Pt", "1a", 0, 0, 0], ["Pt", "1b", 0.5, 0.5, 0], ["Pt", "2g", 0, 0.5, 0.6421], ["Al", "1c", 0.5, 0.5, 0.5], ["Si", "1d", 0, 0, 0.5], ["Si", "2g", 0, 0.5, 0.8599]], "relaxed_in": "r²SCAN", "starting_structure": "a calculated one from the Alexandria database"}, "values": {"unscreened_plasma_energy_of_free_electrons_eV": 4.05, "least_unscreened_plasma_energy_over_polarisations_eV": 3.98, "polarisation_of_plasmon_and_onset": "none, as they are those of the mean ε", "lowest_plasmon_eV": 19.04, "interband_onset_eV": null, "reflectance_percent": {"450 nm": 43, "550 nm": 44, "633 nm": 48, "650 nm": 48}, "permittivity_at_633_nm": {"ε1": 0.89, "ε2": 15}, "interband_ε2": {"0.5 eV": 60, "0.75 eV": 26, "1 eV": 22, "1.25 eV": 18, "1.5 eV": 18, "2 eV": 14, "3 eV": 12, "5 eV": 7.7}, "colour_CIELAB": {"L*": 73, "a*": 3, "b*": 3, "C*": 4}, "sunlight_absorbed_by_an_opaque_piece_percent": 46, "daylight_through_a_10_nm_film_percent": 34, "width_of_hyperbolic_range_eV": 0.0, "absorption_of_a_small_sphere_in_water_um2_per_um3": {"400 to 700 nm": 16, "700 to 1350 nm": 7.4}, "mean_interband_ε2_from_800_to_2500_nm": 25}, "ground_state": {"method": "r²SCAN", "program": "dft", "energy_above_hull_meV_per_atom": 67, "magnetic_order": "none"}, "notes_on_the_results": {"notes": ["The free electrons' plasma energy is 4.05 eV (4.0 across c and 4.2 along c). The mean ε₁ first rises through zero at 1.75 eV, but with an ε₂ of 15 that is too damped to count as a plasmon. The lowest zero that is sharp, or has little loss, is the plasmon at 19.04 eV.", "The mean ε₂ of the transitions between bands is already over 1 at 0.3 eV, the lowest energy that is looked at, so no onset is given. A clear window, in which it stays under 1 just above the plasmon, is looked for only where the plasmon lies under 5 eV.", "At 633 nm, by axis, ε is 3.8 + 14i across c and −4.9 + 15i along c. Depending on the polarisation, it reflects 44% across c and 57% along c, a contrast of 12 points by the unrounded values.", "The absorption of a small sphere of it in water has no strong, clear peak between 0.5 and 5 eV, but rises to 58 μm² per μm³ by 5 eV. The sphere's plasmon needs ε₁ near −3.5 and a small ε₂.", "From 4.12 eV to 5.49 eV, ε₁ is negative for one polarisation and positive for another, and that is the widest of several such stretches. But to count as hyperbolic it has to be larger in size than ε₂ in both, and no such range is 0.05 eV wide. Within that stretch it comes nearest at 5.00 eV, where ε is 1.3 + 8.2i across c and −2.5 + 6.9i along c."]}, "run_times": {"this_property": ["r²SCAN single point with independent-particle optics (10 atoms, 384 k-points, 192-point k-mesh for the optics, 136 bands, k·p interpolation between the k-points): 88 s on 4 vCPUs (Intel Xeon)."]}}